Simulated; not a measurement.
{"formula": "Mg2V2O7", "space_group": "P-1", "property": "point defect", "of": {"defect": "N on O's site", "site": ["O", "2i", 0.2929, 0.5813, 0.0449]}, "method": {"name": "HSE06 supercell at one k-point, with the atoms relaxed from where r²SCAN left them after a search in PBEsol, and corrected for its size, with r²SCAN's changes of energy in a larger supercell of 176 atoms", "program": "VASP 6.6.1, with our DFT code for the band gap and the permittivities, and pydefect 0.10.1 for the correction", "known_error": "Only two deep acceptors' levels were checked, which were 0.06 and 0.13 eV deeper than measured; those tests had no larger supercell and no relaxation in the hybrid."}, "notes": ["In such a compound of V, HSE06's gap may be too wide as well as too narrow, and the levels' depths err with it.", "The remaining notes are on the crystal's structure and ground state.", "A real form can lie above another if it is made at high pressure or temperature. DFT can also misrank two forms, as r²SCAN puts rutile above anatase, and hcp Co above bcc.", "In our tests on thirteen oxides of pentavalent V, the gap in r²SCAN was from 13% narrower than the measured one to 30% wider, and more often wider."], "caution": "Some of these results are doubtful; see the notes after them.", "values": {"host_band_gap_eV": 4.47, "stable_charges": [3, 1, -1], "further_charges_may_be_stable": true, "transition_levels": [{"charges": "+3/+1", "above_valence_band_eV": 1.57, "below_conduction_band_eV": 2.9}, {"charges": "+1/-1", "above_valence_band_eV": 2.35, "below_conduction_band_eV": 2.12}]}, "structure": {"cell": {"a": 4.93, "b": 5.407, "c": 10.593, "alpha": 101.01, "beta": 102.38, "gamma": 98.56}, "sites": [["Mg", "2i", 0.012, 0.2896, 0.084], ["Mg", "2i", 0.0738, 0.2869, 0.5832], ["V", "2i", 0.3575, 0.2905, 0.8634], ["V", "2i", 0.4621, 0.1524, 0.3598], ["O", "2i", 0.1325, 0.4599, 0.7863], ["O", "2i", 0.1925, 0.0784, 0.933], ["O", "2i", 0.2095, 0.0543, 0.4379], ["O", "2i", 0.2642, 0.6147, 0.5402], ["O", "2i", 0.2929, 0.5813, 0.0449], ["O", "2i", 0.317, 0.2636, 0.2345], ["O", "2i", 0.3981, 0.1193, 0.7096]], "relaxed_in": "r²SCAN", "starting_structure": "a measured one from the Crystallography Open Database"}, "ground_state": {"method": "r²SCAN", "program": "our DFT code", "energy_above_hull_meV_per_atom": 9, "magnetic_order": "none"}, "notes_on_the_results": {"notes": ["Charges from +3 to −1 were calculated, in a supercell of 88 atoms whose images lie 10.5 Å apart. There, at one mean-value k-point, away from Γ, VASP relaxed 106 defect structures with PBEsol, and then, with r²SCAN, the best at each charge that the defect held. A relaxation stops, often at its first step in the second functional, once it is predicted to gain under 4 meV more in the first or 8 meV in the second, and that gain is counted. One that runs out of steps may have up to 50 meV left. The size correction (after Kumagai and Oba) uses a static permittivity of 7.6 to 18.7 by axis. Each of three sites of O had its own search through the charges. The numbers here are for the site O5, on which the defect costs least in r²SCAN, to within 0.05 eV, at a charge of +1. Of the seven sites that O has, only three were calculated.", "VASP then relaxed the perfect cell and five of the defect's structures in HSE06, on the same lattice. The perfect cell's atoms moved by up to 0.03 Å, which gained 0.28 eV, and the defect's structures were given the same moves beforehand. The valence-band top is the perfect cell's highest level, moved by r²SCAN's step from its k-point to the true top. The gap of 4.47 eV is HSE06's by our DFT code on r²SCAN's structure, plus the 0.15 eV by which relaxing widened it at the cell's k-point.", "With r²SCAN, VASP also relaxed the states that are stable or nearly so in a larger supercell, of 176 atoms whose images lie 13.2 Å apart, and corrected them likewise. That changed their energies by +0.07 eV at +3, +0.10 eV at +2, +0.04 eV at +1, −0.01 eV at 0 and +0.04 eV at −1. HSE06 wasn't run in that cell, and its energies at those charges are given the same changes.", "As the Fermi level rises through the gap, the defect's charge goes from +3 to +1, then −1. (+3/+1) lies 1.57 eV above the valence-band top and 2.90 eV below the conduction-band bottom. It takes more than one electron at once (negative U), and there the charge +2 lies 0.17 eV higher. (+1/−1) lies 2.35 eV above the valence-band top and 2.12 eV below the conduction-band bottom. It takes more than one electron at once (negative U), and there the charge 0 lies 0.47 eV higher.", "Counting from the valence-band top, the study from r²SCAN's energies, in HSE06's gap of 4.32 eV on r²SCAN's structure, has (+3/+1) at 1.39 eV; (+1/−1) at 2.14 eV.", "At a charge of −1, it has 2 V at 1.76 to 1.92 Å and 2 Mg at 2.14 to 2.17 Å, where O had 1 V at 1.74 Å and 2 Mg at 2.11 Å. At a charge of +1, it has 1 O at 1.44 Å, 1 V at 1.91 Å and 1 Mg at 2.21 Å, where O had 1 V at 1.74 Å and 2 Mg at 2.11 Å (of which 1 Mg is now 2.44 Å away), and lies 0.4 Å off the site, and one O atom has moved 1.0 Å towards the defect's site. At a charge of +3, it has 1 O at 1.21 Å and 1 Mg at 2.15 Å, where O had 1 V at 1.74 Å and 2 Mg at 2.11 Å (of which 1 Mg is now 3.34 Å away and 1 V is now 2.00 Å away), and lies 1.1 Å off the site, and one V atom has moved 0.8 Å away from the defect's site.", "The defect's own relaxation in HSE06 gained 0.07 eV at +3, 0.04 eV at +2, 0.04 eV at +1, 0.03 eV at 0 and 0.02 eV at −1.", "The following capture's numbers are only for information, and aren't settled, since one of its two states isn't counted as stable. At a charge of 0 the defect can capture an electron from the conduction-band bottom, which frees 2.59 eV. The atoms then move, by 2.5 amu^½ Å in mass-weighted distance, and give 1.23 eV to phonons, so the emission peaks at 1.36 eV. Of that relaxation, 0.36 eV is the correction for the cell's size, mostly for the ions' polarisation beyond it. The motion and its forces are only those within the cell. By the forces that set off that motion, the phonons' mean energy is 74 meV, and so the Huang–Rhys factor is 17. That makes the band 0.71 eV wide at half its height in the cold, and 0.75 eV at 300 K. The two states' parabolas cross 0.37 eV up, which is the classical barrier to capture without light. Any error in HSE06's gap passes into these energies. This capture is at the level (0/−1), 1.88 eV above the valence-band top and 2.59 eV below the conduction-band bottom. That isn't among the levels above, since the state at a charge of 0 misses being stable by 0.47 eV where it comes nearest. In that state, with one unpaired electron and 59% of the atoms' spin on one N, it has 2 V at 1.82 to 2.14 Å and 2 Mg at 2.22 to 2.26 Å, where O had 1 V at 1.74 Å and 2 Mg at 2.11 Å.", "The levels on the other sites are only for information, and are from r²SCAN's energies in the first supercell, counted from HSE06's valence-band top. On O1 it costs 0.17 eV more in mid-gap, and has (+3/+2) at 1.99 eV; (+2/0) at 2.13 eV; (0/−1) at 2.31 eV. On O6 it costs 0.16 eV more in mid-gap, and has (+3/+1) at 1.90 eV; (+1/0) unsettled at 2.11 eV; (0/−1) at 2.66 eV.", "No charge more positive than +3 was calculated, though it may reach one, so a level may be missing. Only the nearest neighbours are listed, so longer bonds may be left out. An element's sites are numbered in the order in which the structure lists them.", "In r²SCAN another spin lay about as low at a charge of +3. The hybrid wasn't run with that spin, so such a charge may be more stable than it seems here.", "The remaining notes are on the crystal's structure and ground state.", "The crystal lies 9 meV per atom above another structure of this formula, a measured one (COD 9009746) in space group P2_1/c."]}, "run_times": {"this_property": ["Our DFT code, r²SCAN single point (22 atoms, 40 k-points): 23 s on 4 vCPUs (Intel Xeon).", "Our DFT code, HSE06 single point with band energies (22 atoms, 24 k-points, bands at 5 k-points): 97 s on 16 vCPUs (AMD EPYC).", "Our DFT code, r²SCAN single point with band energies (22 atoms, 84 k-points, bands at 4 k-points): 7 s on 16 vCPUs (AMD EPYC).", "Our DFT code, r²SCAN DFPT Γ-point phonons, permittivity and Born charges with their ground state (22 atoms, 40 k-points, further k-points of its own for the field's response): 5 s on one H100 GPU.", "pydefect, finite-size charge corrections, 132 runs: 2 to 3 s each on 4 vCPUs (AMD EPYC), summing to 5.1 min.", "Its runs, timed or not, include those on the perfect crystal, and the semilocal search for the defect's structures."]}}